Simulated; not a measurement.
{"formula": "Ba3Au2Ge2", "space_group": "Immm", "property": "band gap", "method": {"name": "HSE06, without phonons or spin–orbit coupling", "program": "dft", "known_error": "In our tests HSE06 closed several narrow gaps, of up to 0.3 eV, and an optical one of 0.75 eV. A zero can also be false where the real crystal has a lower symmetry."}, "structure": {"cell": {"a": 4.582, "b": 4.696, "c": 20.677}, "sites": [["Ba", "2a", 0, 0, 0], ["Ba", "4j", 0.5, 0, 0.3202], ["Au", "4j", 0.5, 0, 0.1408], ["Ge", "4i", 0, 0, 0.4424]], "relaxed_in": "r²SCAN", "starting_structure": "a calculated one from the Alexandria database"}, "values": {"band_gap_eV": 0.0, "band_gap_with_spin_orbit_eV": null}, "ground_state": {"method": "r²SCAN", "program": "dft", "energy_above_hull_meV_per_atom": 83, "band_gap_eV": 0.0, "band_gap_with_spin_orbit_eV": 0.0, "magnetic_order": "none"}, "notes_on_the_results": {"notes": ["HSE06 with spin–orbit coupling wasn't run, since so plain a metal would have no gap with it either."]}, "run_times": {"this_property": ["HSE06 single point with band energies (7 atoms, 64 k-points, bands at 9 k-points): 26 s on 16 vCPUs (AMD EPYC)."]}}